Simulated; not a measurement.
{"formula": "SrP5", "space_group": "P2_1", "property": "relaxed structure and formation energy", "method": {"name": "r²SCAN", "program": "dft", "known_error": "On compounds other than oxides and halides in our tests, it missed measured formation enthalpies by 0.06 eV per atom and volumes by 1.6% on average. Its competing phases and elements may have used any of our builds. Put on one zero, their energies agreed within 0.13 meV per atom in nine of ten, but about one magnetic run in fifty ended in another state."}, "notes": ["The hull is built from a list of measured and predicted phases of these elements, in the same method. Most of those were relaxed by a learned potential and then loosely by DFT, which in a few left the potential's cell as it was.", "A label such as Sr1 counts that element's sites, in the structure's order.", "The formation energy is relative to fcc Sr (ferromagnetic in r²SCAN, unlike the real metal; the moments lower that metal by about 8 meV per Sr atom) and black P (measured enthalpies usually start from red P or else from white P, which lies higher)."], "values": {"formation_energy_eV_per_atom": -0.489, "energy_above_hull_meV_per_atom": 55, "cohesive_energy_eV_per_atom": 3.61, "band_gap_eV": 0.72, "gap_is_direct": false, "least_direct_gap_eV": 0.85, "density_g_per_cm3": 2.89, "volume_Å3_per_atom": 23.2, "magnetic_order": "none", "dimensions_of_bonding": 3, "is_polar": true, "nearest_neighbours_Å": {"P–P": 2.13, "Sr–P": 3.04}, "neighbours": {"Sr1": "8 P at 3.04 to 3.28 Å [1 more P at 3.80 Å]", "Sr2": "7 P at 3.09 to 3.34 Å [1 more P at 3.80 Å]", "P1, P4, P5 and P6": "3 P at 2.16 to 2.24 Å and 1 Sr at 3.04 to 3.17 Å", "P2, P3, P7 and P10": "2 P at 2.13 to 2.21 Å (99 to 107° apart) and 2 Sr at 3.09 to 3.21 Å", "P8": "3 P (1 at 2.13, 1 at 2.24 and 1 at 2.58 Å, the nearest two 106° apart) and 1 Sr at 3.05 Å", "P9": "3 P (1 at 2.16, 1 at 2.23 and 1 at 2.58 Å, the nearest two 101° apart) and 2 Sr at 3.28 and 3.34 Å"}, "lowest_mixture_of_other_formulas": [{"formula": "SrP7", "space_group": "P2_1/c", "share_of_atoms": 0.667, "formation_energy_eV_per_atom": -0.425, "structure_is_by_analogy": true}, {"formula": "SrP3", "space_group": "C2/m", "share_of_atoms": 0.333, "formation_energy_eV_per_atom": -0.784, "structure_is_from": "the Materials Project"}], "energy_above_that_mixture_meV_per_atom": 55}, "structure": {"cell": {"a": 5.68, "b": 16.725, "c": 6.023, "beta": 103.34}, "sites": [["Sr", "2a", 0.0559, 0, -0.0093], ["Sr", "2a", 0.4009, 0.77, 0.9748], ["P", "2a", 0.1009, 0.1333, 0.3414], ["P", "2a", 0.1502, 0.8582, 0.3345], ["P", "2a", 0.1598, 0.2574, 0.2699], ["P", "2a", 0.1969, 0.3227, 0.5922], ["P", "2a", 0.2855, 0.623, 0.6565], ["P", "2a", 0.2958, 0.4384, 0.4621], ["P", "2a", 0.322, 0.6253, 0.2986], ["P", "2a", 0.3214, 0.0797, 0.664], ["P", "2a", 0.3433, 0.9266, 0.6233], ["P", "2a", 0.3812, 0.5024, 0.7855]], "relaxed_in": "r²SCAN", "before_relaxation": {"source": "a calculated one from the Open Quantum Materials Database", "space_group": "P2_1", "cell": {"a": 5.676, "b": 16.797, "c": 5.994, "beta": 103.56}, "sites": [["Sr", "2a", 0.0619, 0, 0.001], ["Sr", "2a", 0.3981, 0.7707, 0.9735], ["P", "2a", 0.106, 0.1341, 0.3459], ["P", "2a", 0.1551, 0.8578, 0.3419], ["P", "2a", 0.163, 0.2579, 0.2668], ["P", "2a", 0.1985, 0.3245, 0.5895], ["P", "2a", 0.2829, 0.6245, 0.6514], ["P", "2a", 0.2907, 0.4403, 0.4534], ["P", "2a", 0.3134, 0.625, 0.2891], ["P", "2a", 0.3257, 0.0808, 0.6733], ["P", "2a", 0.3463, 0.928, 0.6326], ["P", "2a", 0.3778, 0.5035, 0.7815]]}}, "notes_on_the_results": {"notes": ["DFT reaches this structure both by itself and after a learned potential has taken the relaxation's first steps. No distortion of lower symmetry was looked for, except any that an order of spins or orbitals brings, so the crystal may be unstable against one.", "Through its 8 P, Sr1 shares an edge with 1 Sr, and corners with 3 Sr. Through its 7 P, Sr2 shares an edge with 1 Sr, and corners with 3 Sr.", "Another structure of this formula, one built by analogy with a form of YbP₅, in space group P2_1/m, lies 3 meV per atom above the crystal, which counts as a tie, and its volume is about 2% smaller.", "The relaxed crystal is itself among the listed phases, one built by analogy with a form of YbP₅.", "No moments survive from a start with parallel spins.", "The band gap is indirect, from a point near k = (0.19, 0, −0.51) to a point near k = (0.43, 0, −0.25). The least direct gap lies at a point near k = (0.39, 0, −0.26). Here k is in the reciprocal axes of the conventional cell.", "At its size, the gap in r²SCAN is typically 20 to 40% too narrow, by our tests, and can be under half the real one."]}, "run_times": {"relaxation_and_ground_state": ["The learned potential PET-MAD, first guess at the structure, which DFT may not use (24 atoms): 16 s on 4 vCPUs (AMD EPYC).", "r²SCAN single point, 2 runs (24 atoms, 16 k-points, spin-polarised): 30 to 31 s each on 4 vCPUs (AMD EPYC).", "r²SCAN single point (24 atoms, 80 k-points): 15 s on 16 vCPUs (AMD EPYC).", "r²SCAN relaxation, 3 runs (24 atoms): from 11 s (32 k-points, 2 steps) to 16 s (16 k-points, 8 steps) on 16 vCPUs (AMD EPYC), summing to 42 s.", "r²SCAN single point with band energies, 2 runs (24 atoms, 42 k-points): 19 s (bands at 26 k-points) and 37 s (bands at 101 k-points) on 16 vCPUs (AMD EPYC).", "Together these used 35 vCPU-minutes."]}}